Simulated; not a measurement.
{"step": "Ir(CH2CHCH2)(CH2CCH2)* → Ir(CH2CHCH2)* + CH2CCH2*", "face": "Ir(111)", "about": "Part of a network of reactions for the thermal atomic layer deposition of Ir on itself. The slab was cut from the crystal at rev-vdW-DF2's lattice (a = 3.859 Å), and is 11.1 Å thick, with its lowest 67% of atoms held. In rev-vdW-DF2's tests of this slab with Cl, CO and an adatom, a finer k-mesh than the energies' moved an energy of adsorption by up to 0.02 eV (1.0%), a wider cell (where the site was the same) by 0.05 eV (2.3%), and more held layers by 0.06 eV (2.9%), where the percentages are of those energies' mean size.", "method": "Plane-wave PAW DFT in our DFT code. rev-vdW-DF2 made the structures and vibrations, from starts that learned potentials proposed, and r²SCAN+rVV10, optB88-vdW and RPBE are single points on those structures. optB88-vdW is close kin to rev-vdW-DF2, so their agreement shows little, and RPBE has no dispersion, so it binds large fragments too weakly. A star marks what is adsorbed. Each fragment is alone in its cell on a clean face, where a film that grows is crowded and rough. Energies are electronic, with no zero-point energy unless they say so. The slab is Ir96, with its lowest 64 atoms held, in a cell of 1.03 nm² by 30 Å, with a dipole correction. Its k-mesh is 2×2 shifted for structures and 3×3 shifted for energies, which are extrapolated from a Gaussian smearing of 0.2 eV. Each energy had a search for lower electronic states. rev-vdW-DF2's also tested for a magnet, and the other methods have spin only where it found one. Wavenumbers are with the slab held still, so by the reduced mass the stretch of a bond to one of its atoms is too low, by up to about half where that atom is much the lighter. Reactants and products are each at their lowest found, and apart, from runs that aren't among those timed here. Atoms count as bonded within 1.22 times the sum of their covalent radii plus 0.1 Å, and hollows of different stacking aren't told apart.", "search": "The learned potential PET-MAD began 32 scans, and refined the lowest, which it also tried at 24 other places. Another learned potential climbed from 32 copies of the lowest tops. DFT tried 2 of the lowest paths, and a lower one may exist. Moves between sites and conformers are taken to be faster than the step. One calculator jumped between all these structures, which is the likely cause of any warning on its trajectory's energy.", "known_errors": ["Against 15 barriers of small molecules on Ru, Rh, Ir and NiAl, derived from measurements (three are those of functionals that match molecular beams, one of them RPBE), the mean absolute error was 0.41 eV (46% of the mean size) in rev-vdW-DF2, 0.50 (55%) in r²SCAN+rVV10, 0.35 (39%) in optB88-vdW and 0.16 (18%) in RPBE. On average rev-vdW-DF2 put the 7 from the gas 0.56 eV (77%) too low, the 5 splittings on the surface 0.29 eV (31%) too low and the 3 recombinations 0.28 eV (22%) too high. In rev-vdW-DF2, 29 differences between them of over 0.2 eV (0.87 on average) were 58% off, and 86% had the right sign. So rev-vdW-DF2 missed our pass mark (0.2 eV and 25%, with differences under 50% off and 85% right in sign). RPBE met it. Trends between faces are barely tested. No measured case had a halogen, a precursor or a large ligand, or was on Mo or a silicide.", "In all 26 whole reactions that were checked against tabulated enthalpies (of metal halides, carbonyls and RuO₄), all four methods put the way from the gaseous precursor to the film too far uphill, by a mean 1.6 to 1.9 eV a molecule (47% to 57% of the mean size). Their spread doesn't show this error, and how it's shared among the steps is unknown.", "A random 162 steps were searched again on PET-MAD alone, about three times as hard and from another seed. In rev-vdW-DF2 its top was over 0.1 eV lower (about 14% of a typical barrier) in 24, and that much higher in 11. Only 10 of the lower ones were converged saddles that lead to the products, and those were at most 0.5 eV lower.", "As a test of the program alone, VASP made r²SCAN+rVV10 single points on the same structures for 1099 steps of smaller fragments without spin. Its barriers differed from our DFT code's by a mean 0.004 eV (0.6% of their mean size), and by at most 0.03."], "outcome": "The top is a saddle that was converged on DFT's forces, with a negative curvature along its mode. DFT relaxations from its two sides gave the structures before and after it. Those could stop at 0.05 eV/Å, so either may be a shelf and no true minimum.", "top_above_the_reactants_eV": {"rev-vdW-DF2": 0.35, "r²SCAN+rVV10": 0.36, "optB88-vdW": 0.35, "RPBE": 0.22, "range": "0.14 eV, 44% of their mean size (0.01 eV without RPBE)"}, "reaction_energy_eV": {"rev-vdW-DF2": 0.07, "r²SCAN+rVV10": 0.05, "optB88-vdW": 0.09, "RPBE": -0.15, "range": "0.24 eV, of values near zero (0.04 eV without RPBE)", "signs": "differ, but only by RPBE's"}, "rates": {"about": "By transition-state theory, at kT/h over the highest in free energy of the top and the two sides, with no tunnelling, diffusion or count of equivalent paths. Where two fragments meet, a constant is per site, and is to be multiplied by both coverages. The adsorbate's atoms vibrate harmonically on a rigid slab, with imaginary modes and those under 50 cm⁻¹ raised to that, which understates the entropy of what is loosely bound.", "°C": [200, 300, 400], "forward": {"rev-vdW-DF2_zero_point_change_to_the_top_eV": -0.03, "rev-vdW-DF2_prefactor_over_the_top_at_300_°C_per_s": "2.4e+13", "log10_rate_constant_per_s": {"rev-vdW-DF2": [9.9, 10.6, 11.0], "r²SCAN+rVV10": [9.8, 10.4, 10.9], "optB88-vdW": [9.9, 10.6, 11.1], "RPBE": [11.3, 11.7, 12.0], "range": [1.5, 1.3, 1.1], "range_without_RPBE": [0.1, 0.2, 0.2]}}, "backward": {"rev-vdW-DF2_zero_point_change_to_the_top_eV": -0.01, "rev-vdW-DF2_prefactor_over_the_top_at_300_°C_per_s": "2.4e+12", "log10_rate_constant_per_s": {"rev-vdW-DF2": [9.5, 10.0, 10.4], "r²SCAN+rVV10": [9.2, 9.7, 10.1], "optB88-vdW": [9.8, 10.2, 10.6], "RPBE": [8.6, 9.2, 9.7], "range": [1.2, 1.0, 0.9], "range_without_RPBE": [0.6, 0.5, 0.5]}}}, "in_rev-vdW-DF2": {"apart": {"Ir(CH2CHCH2)(CH2CCH2)*": "Ir to 3 Ir; C to 1 Ir (×3)", "Ir(CH2CHCH2)*": "Ir to 3 Ir", "CH2CCH2*": "C to 1 Ir (×2); C to 2 Ir"}, "along_the_path": {"before": {"eV_against_the_top_on_the_structures_mesh": -0.26, "parting_Ir1–C13_Å": 2.15, "bonded": "Ir to 3 Ir; C to 1 Ir (×3)"}, "top": {"eV_against_the_top_on_the_structures_mesh": 0.0, "parting_Ir1–C13_Å": 2.82, "bonded": "Ir to 3 Ir; C to 1 Ir (×3)"}, "after": {"eV_against_the_top_on_the_structures_mesh": -0.09, "parting_Ir1–C13_Å": 3.39, "bonded": "Ir to 3 Ir; C to 1 Ir (×2); C to 3 Ir"}}, "at_the_top": {"bonds_to_the_slab_Å": {"Ir1–Ir(s)": [2.49, 2.64, 2.69], "C10–Ir(s)": [2.16], "C13–Ir(s)": [2.04], "C14–Ir(s)": [2.17]}, "own_bonds_Å": {"Ir1–C2": 2.12, "Ir1–C5": 2.12, "C2–C5": 1.43, "Ir1–C7": 2.13, "C5–C7": 1.43, "C10–C13": 1.46, "C13–C14": 1.45}, "bader_charge_e": -0.06, "bader_charges_e": {"Ir1": 0.25, "C2": -0.1, "C5": -0.07, "C7": -0.13, "C10": -0.11, "C13": -0.17, "C14": -0.11}, "work_function_eV": {"clean": 5.75, "with_it": 4.5}, "d_band_centre_of_the_bonded_atoms_when_clean_eV": -2.13, "largest_move_of_a_slab_atom_Å": 0.11, "wavenumbers_cm-1": "59i 47 72 81 83 108 135 174 255 358 362 401 403 409 461 546 559 705 720 739 754 885 907 913 919 930 945 969 971 996 1123 1159 1189 1229 1360 1401 1413 1436 1442 2959 2965 2989 2994 3029 3038 3062 3080 3093", "structure_Å": "Ir1 0.00 0.00 2.14; C2 1.64 -0.37 3.44; H3 1.85 0.58 3.95; H4 2.52 -0.86 3.02; C5 0.52 -1.16 3.84; H6 0.50 -2.24 3.69; C7 -0.68 -0.43 4.12; H8 -1.62 -0.96 4.25; H9 -0.61 0.53 4.66; C10 -3.53 0.80 2.15; H11 -4.24 1.31 2.82; H12 -3.40 -0.26 2.39; C13 -2.33 1.54 1.80; C14 -2.25 2.95 2.16; H15 -3.02 3.32 2.85; H16 -1.25 3.34 2.39; Ir(s) -0.01 -1.39 0.07; Ir(s) -1.34 1.00 0.10; Ir(s) 1.37 1.03 0.07; Ir(s) -4.13 0.96 0.08; Ir(s) -2.72 3.40 0.09"}}, "run_times": ["a search for a fragment's poses with the learned potential PET-MAD (112 atoms): 1,361 s on 16 vCPUs (AMD EPYC).", "a search for a step's saddles with the learned potential PET-MAD (112 atoms): 1,828 s on 16 vCPUs (AMD EPYC).", "rev-vdW-DF2 search for a saddle and its ends in our DFT code, with the learned potential PET-MAD choosing the steps (112 atoms): 1,886 s on 16 vCPUs (AMD EPYC).", "rev-vdW-DF2 relaxation of a slab in our DFT code (96 atoms): 58 s on 16 vCPUs (AMD EPYC).", "rev-vdW-DF2 single point on a slab in our DFT code, with a search for lower electronic states, 3 runs (96 to 112 atoms): 37 to 783 s each on 16 vCPUs (AMD EPYC).", "r²SCAN+rVV10 single point on a slab in our DFT code, with a search for lower electronic states, 2 runs (96 to 112 atoms): 276 to 374 s each on 16 vCPUs (AMD EPYC).", "optB88-vdW single point on a slab in our DFT code, with a search for lower electronic states, 2 runs (96 to 112 atoms): 70 to 119 s each on 16 vCPUs (AMD EPYC).", "RPBE single point on a slab in our DFT code, with a search for lower electronic states, 2 runs (96 to 112 atoms): 52 to 99 s each on 16 vCPUs (AMD EPYC).", "searches for saddles and their ends with a learned potential, and not DFT (112 atoms): 25 s on one shared H100.", "rev-vdW-DF2 force constants of an adsorbate by finite differences in our DFT code, 3 runs (112 atoms): 1,052 to 1,146 s each on 16 vCPUs (AMD EPYC)."]}